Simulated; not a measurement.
{"property": "adsorption energy", "adsorbate": "H2S", "adsorbate_name": "hydrogen sulfide", "adsorbate_formula": "H2S", "surface": "bare tetragonal SrTiO₃(001), TiO₂-ended", "series": ["Adsorption of the hydrides of Si, P, S and Cl on bare tetragonal SrTiO₃(001), TiO₂-ended, changing the element", "Adsorption of H2S on bare TiO₂ and SrTiO₃, changing the form and face"], "definition": "The energy of the slab with one adsorbate, less those of the relaxed clean slab and the free adsorbate, so that a negative one means binding. It has no zero-point, thermal or spin–orbit term.", "method": "Plane-wave PAW DFT, with a dipole correction and Gaussian smearing of 0.01 eV, extrapolated to none. r²SCAN+rVV10 relaxed the slabs at a cutoff of 570 eV with a shifted 2×2 mesh. rev-vdW-DF2, RPBE-D3, HSE06-D3 and ωB97M-V are self-consistent single points on those structures, at 510 eV (570 for ωB97M-V). D3 is the dftd3 library's, with zero damping for RPBE and Becke–Johnson damping for HSE06. The free adsorbate is in a box, at Γ. The DFT code's cutoffs are the middle of a smooth edge, and its single points have its search for lower electronic states. The slab's runs have no spin, and that with the adsorbate was tested for a magnetic state.", "slab": "The slab was cut from the bulk crystal, with 5 planes, of which the lowest 2 are held. Its back is bare and relaxed. Its cell has 24 Ti, 64 O and 16 Sr, and one adsorbate on one side, which is 0.83 per nm².", "search": "The learned potential PET-MAD with D3 proposed poses from 80 starts and 24 further moves. DFT took a few steps in 10 trials, and went on to relax 5. The search was for the whole molecule, and didn't look for its reactions, whose products may lie much lower. Starts were put in contact, so a barrier may lie between the gas and a structure here.", "known_errors": "Against 25 measured energies of small molecules on bare MgO, TiO₂ and ZnO, r²SCAN+rVV10 passed our check. It missed them by 0.12 eV on average (20% of their mean), always binding too strongly, and changes between like cases by 0.08 eV (23%). The other methods' errors in the energies were 9% in rev-vdW-DF2, 17% in RPBE-D3, 24% in HSE06-D3 and 19% in ωB97M-V. None of those adsorbates had S, so this case counts as unchecked. In 76 adsorptions of molecules on silicon and, less often, its oxide and nitride, mostly weak ones, the mean differences from our values corrected to CCSD(T) were 8% (0.05 eV) for r²SCAN+rVV10, 10% for rev-vdW-DF2, 12% for ωB97M-V, 15% for RPBE-D3 and 17% for HSE06-D3. In 70 random cases, two searches that were at least as thorough as this one differed by over 0.05 eV in five (by up to 1.2 eV, or about 50%), and in a sixth only one of them found a minimum with the molecule whole. So a lower structure is missed in a few per cent or more. In 25 cases, 1.3 to 2 times the area moved the energy by 0.02 eV on average (1%), and 0.19 at most. In 27 cases on nine crystalline faces, a slab half as thick again moved it by 0.01 eV on average (1%) and 0.08 at most, but on rutile TiO₂(110) the thickness moved it by up to 0.3 eV (12%).", "notes": ["This slab is the plain cut of the crystal's low-temperature form, and leaves out any reconstruction of the real face."], "adsorption_energy_eV": {"r²SCAN+rVV10": -0.68, "rev-vdW-DF2": -0.6, "RPBE-D3": -0.57, "HSE06-D3": -0.77, "ωB97M-V": -0.68}, "agreement": "The 5 functionals agree on the sign. They span 0.20 eV, or 29% of r²SCAN+rVV10's value.", "log10_of_the_desorption_rate_per_s": {"about": "Only an estimate, which takes the binding energy for the barrier. Its prefactor of 1e15 per second is assumed, and could be off by two or three powers of ten. Each 0.1 eV of error in the energy is about another, and r²SCAN+rVV10 mostly binds too strongly, so the true rate is probably higher, and may lie outside the range. A reaction may come first.", "150 °C": {"r²SCAN+rVV10": 7, "range_over_the_functionals": [6, 8]}, "300 °C": {"r²SCAN+rVV10": 9, "range_over_the_functionals": [8, 10]}}, "in_r²SCAN+rVV10": {"geometry": {"about": "A bond here is a distance within 0.4 Å of the sum of two covalent radii, or 0.3 Å with H.", "binding": "Its S is bonded to 1 Ti of the surface.", "bonds_to_the_surface": {"adsorbate S (which had bonds to 2 H) to surface Ti (which had bonds to 5 O)": {"ang": [2.69], "bond_index_ICOBI": [0.31]}}, "height_of_its_lowest_S_over_the_outermost_O_and_Ti_ang": 2.67, "its_most_changed_bonds_free_and_adsorbed_ang": {"S–H": [[1.341, 1.345], [1.341, 1.345]]}, "angles_free_and_adsorbed_deg": {"at its bonded S": [[91.9], [92.3]]}, "largest_move_in_the_slab_but_for_H_ang": {"Ti": 0.08}, "shortest_distance_to_its_periodic_images_ang": 9.67}, "parts_of_the_energy_eV": {"straining_the_slab": 0.07, "straining_the_adsorbate": 0.0, "joining_the_two_in_those_shapes": -0.75}, "rVV10's_term_within_the_whole_eV": -0.15, "bader_charges_e": {"net_on_the_adsorbate's_atoms": 0.08, "at_its_closest_bonds_before_and_after": {"adsorbate S (which had bonds to 2 H)": [0.06, 0.01], "surface Ti (which had bonds to 5 O)": [2.29, 2.28]}}, "dipole_of_the_free_adsorbate_debye": 1.01, "shift_of_the_vacuum_level_on_adsorption_eV": -0.33, "vibrations": {"about": "Harmonic and unscaled. The slab is fixed but for atoms bonded to the adsorbate (unless 6.5 or more times as heavy as their partner), so some modes are partly the slab's. The zero-point change is with all of it fixed. The adsorbed list has only modes with over 12% of their kinetic energy on the adsorbate. Modes against the surface are rough, and those under 100 cm⁻¹ aren't listed.", "free_per_cm": [2717, 2702, 1202], "adsorbed_per_cm": [2687, 2673, 1187, 440, 407, 341, 336, 325, 156, 138], "change_of_zero_point_energy_on_adsorption_eV": 0.07}, "structure": {"about": "In Å, from the slab's nearest atom, with z along the outward normal.", "cell_ang": [[11.005, 0.0, 0.0], [0.0, 11.005, 0.0], [0.0, 0.0, 25.0]], "adsorbate": ["S -1.10 -1.37 2.66", "H -1.21 -0.03 2.72", "H 0.20 -1.30 2.34"], "nearest_atoms_of_the_slab": ["O 0.00 0.00 0.00", "Ti -1.55 -1.42 0.01", "O 0.01 -2.79 0.02", "O -2.78 -0.04 0.04", "O -2.76 -2.79 0.00", "O 2.73 -0.04 0.05", "Ti 1.25 1.34 -0.07", "O 2.75 -2.78 0.03", "Ti 1.24 -4.17 -0.07", "O 0.00 2.73 0.03"]}}, "orbital_levels_from_the_vacuum_eV": {"about": "A thin slab's edges differ from a thick crystal's, and may be those of either face. An empty level within 1.2 eV of the vacuum is left out.", "r²SCAN+rVV10": {"clean_slab_over_the_whole_zone": {"highest_filled": -5.5, "lowest_empty": -3.78}, "free_adsorbate": {"highest_filled": -6.54}, "clean_slab_on_the_mesh": {"highest_filled": -5.65, "lowest_empty": -3.76}, "with_the_adsorbate_on_the_mesh": {"highest_filled": -5.33, "lowest_empty": -3.44, "shares_of_those_on_the_adsorbate": [0.0, 0.0]}}, "HSE06": {"clean_slab_over_the_whole_zone": {"highest_filled": -6.16, "lowest_empty": -3.3}, "free_adsorbate": {"highest_filled": -7.17}, "clean_slab_on_the_mesh": {"highest_filled": -6.31, "lowest_empty": -3.28}, "with_the_adsorbate_on_the_mesh": {"highest_filled": -6.0, "lowest_empty": -2.96, "shares_of_those_on_the_adsorbate": [0.0, 0.0]}}}, "runs_below": "They are those on the slab with its adsorbate, and any that ran out of memory. The references' had like inputs, and are left out with their warnings. The first steps were stopped after six on purpose, which the DFT code can call a failure.", "run_times": ["search for poses with the learned potential PET-MAD-S 1.6.0 and D3 (107 atoms): 662 s on 16 vCPUs (Intel Xeon).", "r²SCAN+rVV10 first steps from several poses in the DFT code, 3 runs (107 atoms): 304 to 557 s each on 8 vCPUs (AMD EPYC).", "r²SCAN+rVV10 relaxation, 5 runs (107 atoms): 66 to 337 s each on 8 vCPUs (AMD EPYC).", "r²SCAN+rVV10 forces at displaced structures, for vibrations, in the DFT code (107 atoms): 1,439 s on 8 vCPUs (AMD EPYC).", "r²SCAN+rVV10 single point, 2 runs (107 atoms): 179 to 314 s each on 16 vCPUs (AMD EPYC).", "rev-vdW-DF2 and RPBE single points (107 atoms): 112 s on 8 vCPUs (AMD EPYC).", "run in the DFT code that needed more memory, 4 runs: 544 to 1,108 s each on 8 vCPUs (AMD EPYC, Intel Xeon).", "HSE06 single point (107 atoms): 947 s on 16 vCPUs (Intel Xeon).", "ωB97M-V single point (107 atoms): 3,011 s on 16 vCPUs (Intel Xeon)."]}